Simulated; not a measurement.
{"formula": "Pd8SbTe2", "space_group": "C2/m", "property": "optical response and colour of a metal", "method": {"name": "r²SCAN", "program": "dft", "known_error": "In our tests on 21 metals, its reflectance near 633 nm missed the measured one by 4 percentage points in the median, but by 19 to 28 in copper, TiN and AuAl₂, and in an earlier test by 38 in VN."}, "notes": ["The spectrum is that of independent particles, without local fields or spin–orbit coupling. The free electrons' damping isn't calculated, but taken as 0.1 eV. The transitions between bands are smeared by 0.1 eV, and their lifetimes, which would smooth peaks and dips, are left out.", "A reflectance is a flat surface's at normal incidence, and the colour is that of its mirror reflection in daylight. They and ε are means over polarisations. The film is free-standing and has that mean ε, and the sunlight is AM1.5G. The sphere is far smaller than the wavelength, and a value for a range is a mean over photon energy.", "The lowest plasmon is taken as the first energy at which ε₁ rises through zero with an ε₂ under 2, or under 5 if that zero is sharp. The strongest peak of energy loss can lie far higher. Over 8 eV ε₁ often grazes zero, so the plasmon can be many eV wide, and another zero could have counted. Its energy hasn't been tested against measurement."], "structure": {"cell": {"a": 14.294, "b": 4.368, "c": 6.878, "beta": 117.37}, "sites": [["Pd", "4i", 0.0809, 0, 0.4355], ["Pd", "4i", 0.1732, 0, 0.9261], ["Pd", "4i", 0.3116, 0, 0.7073], ["Pd", "4i", 0.4646, 0, 0.1742], ["Sb", "2a", 0, 0, 0], ["Te", "4i", 0.3257, 0, 0.3345]], "relaxed_in": "r²SCAN", "starting_structure": "a calculated one from the Alexandria database"}, "values": {"unscreened_plasma_energy_of_free_electrons_eV": 4.11, "least_unscreened_plasma_energy_over_polarisations_eV": 3.08, "polarisation_of_plasmon_and_onset": "in the direction in which the crystal conducts best", "lowest_plasmon_eV": 13.09, "interband_onset_eV": null, "reflectance_percent": {"450 nm": 45, "550 nm": 51, "633 nm": 56, "650 nm": 57}, "permittivity_at_633_nm": {"ε1": -4.1, "ε2": 16}, "interband_ε2": {"0.5 eV": 45, "0.75 eV": 35, "1 eV": 29, "1.25 eV": 25, "1.5 eV": 24, "2 eV": 16, "3 eV": 11, "5 eV": 6.2}, "plasmonic_quality_−ε1/ε2_at_633_nm": 0.25, "colour_CIELAB": {"L*": 77, "a*": 2, "b*": 6, "C*": 6}, "sunlight_absorbed_by_an_opaque_piece_percent": 43, "daylight_through_a_10_nm_film_percent": 31, "width_of_hyperbolic_range_eV": 0.0, "absorption_of_a_small_sphere_in_water_um2_per_um3": {"400 to 700 nm": 19, "700 to 1350 nm": 5.4}, "mean_interband_ε2_from_800_to_2500_nm": 30}, "ground_state": {"method": "r²SCAN", "program": "dft", "energy_above_hull_meV_per_atom": 29, "magnetic_order": "none"}, "notes_on_the_results": {"notes": ["The free electrons' plasma energy is 4.11 eV (4.6 along c, 4.5 along b and 3.1 perpendicular to the bc plane). The plasmon is given for light polarised in the direction in which the crystal conducts best. That polarisation's ε₁ first rises through zero at 5.64 eV, but with an ε₂ of 5.2 that is too damped to count as a plasmon. The lowest zero that is sharp, or has little loss, is the plasmon at 13.09 eV.", "For light polarised in the direction in which the crystal conducts best, the ε₂ of the transitions between bands is already over 1 at 0.3 eV, the lowest energy that is looked at, so no onset is given. A clear window, in which it stays under 1 just above the plasmon, is looked for only where the plasmon lies under 5 eV.", "At 633 nm, depending on the polarisation, the reflectance runs from 52 to 60%, a contrast of 9 points by the unrounded values.", "The absorption of a small sphere of it in water has no strong, clear peak between 0.5 and 5 eV, but rises to 69 μm² per μm³ by 5 eV. The sphere's plasmon needs ε₁ near −3.5 and a small ε₂.", "From 2.28 eV to 4.77 eV, ε₁ is negative for one polarisation and positive for another, and that is the widest of several such stretches. But to count as hyperbolic it has to be larger in size than ε₂ in both, and no such range is 0.05 eV wide. Within that stretch it comes nearest at 2.73 eV, where ε is −2.2 + 12i at 6° from c and 2.2 + 11i nearly perpendicular to the bc plane."]}, "run_times": {"this_property": ["r²SCAN single point with independent-particle optics (11 atoms, 320 k-points, 80-point k-mesh for the optics, 195 bands, k·p interpolation between the k-points): 45 s on 16 vCPUs (AMD EPYC)."]}}